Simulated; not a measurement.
{"formula": "KEuGeS4", "space_group": "P2_1", "property": "the electronic and static permittivities, Born charges and optical vibrations at Γ", "method": {"name": "the dielectric response, starting from the crystal as relaxed in B3LYP", "program": "our DFT code", "as_run": ["Our DFT code calculated the response to a field and the vibrations at Γ by perturbation theory in B3LYP, for the relaxed crystal, in its magnetic order. The force constants come from a coarser k-mesh than usual, on which soft polar vibrations come out too soft."], "in_general": "Perturbation theory gives the electronic permittivity and, except in most magnets, the Born charges. Where it can't take the ground state's functional, another stands in. Harmonic vibrations give the ions' part. Against measurements, r²SCAN's electronic permittivity was typically 5% off (HSE06's 2%), at worst 31% high or 66% low, and the top frequency 3%. Across 120 crystals, r²SCAN's static permittivity was typically 4% off below 20, and 21% above. Our DFT code gives the electrons' response and force constants. A repeat uses VASP. Our own scripts take slopes where runs give only forces or Berry phases, impose symmetry and sum rules, find the modes, and apply Gonze and Lee's formulas."}, "notes": ["Our DFT code calculated the response to a field and the vibrations at Γ by perturbation theory in B3LYP, for the relaxed crystal, in its magnetic order. The force constants come from a coarser k-mesh than usual, on which soft polar vibrations come out too soft."], "caution": "Some of these results are doubtful; see the notes after them.", "values": {"electronic_permittivity": null, "static_permittivity": null, "refractive_index": null, "birefringence": null, "lowest_optical_vibration_at_Γ_in_cm⁻¹": null, "highest_vibration_at_Γ_without_the_longitudinal_shift_in_cm⁻¹": null, "highest_vibration_at_Γ_with_the_longitudinal_shift_in_cm⁻¹": null}, "structure": {"cell": {"a": 6.778, "b": 6.913, "c": 8.815, "beta": 106.07}, "sites": [["K", "2a", 0.2277, 0, 0.4317], ["Eu", "2a", 0.2683, 0.9705, 0.9453], ["Ge", "2a", 0.2714, 0.5177, 0.1756], ["S", "2a", 0.0701, 0.5836, 0.9342], ["S", "2a", 0.067, 0.5237, 0.3319], ["S", "2a", 0.4876, 0.2468, 0.7789], ["S", "2a", 0.4622, 0.2504, 0.1969]], "relaxed_in": "B3LYP", "starting_structure": "a measured one from the Crystallography Open Database"}, "notes_on_the_results": {"notes": ["This tool's values are printed only as calculated, and are too unsure to count as results. It has a soft vibration that may be polar, which may need a finer k-mesh than is used for a cell of this size.", "Electronic permittivity ε∞, with the ions held: 5.30 along b, and from 3.72 to 6.22 in the plane of a and c, with a mean of 5.08. Well below the gap and above the vibrations, the mean gives a refractive index of 2.254, and the birefringence is 0.567.", "Born charges in e, as means over directions, with their range over an element's sites: K +1.41, Eu +2.91, Ge +2.57, S −1.78 to −1.68.", "The static permittivity is too unsure to count as a result. It rests on a soft polar vibration, at about 43 cm⁻¹, which may need a finer k-mesh than this calculation has. As calculated, the static permittivity would be 14.9 along b, and from 7.75 to 13.4 in the plane of a and c, with a mean of 12.0. The polar vibrations' mean frequency, weighted by what each adds and taken over inverse squares, is only roughly 70 cm⁻¹.", "Optical vibrations at Γ, without the longitudinal shift, run from 43 to 400 cm⁻¹, and number 39. The lowest one's kinetic energy is 87% K, and the highest one's 65% S and 35% Ge. With the field that a long polar wave brings, the highest frequency in any direction is 419 cm⁻¹."], "on_the_method": {"caveats": ["This tool's values are printed only as calculated, and are too unsure to count as results. It has a soft vibration that may be polar, which may need a finer k-mesh than is used for a cell of this size.", "The static permittivity is too unsure to count as a result. It rests on a soft polar vibration, at about 43 cm⁻¹, which may need a finer k-mesh than this calculation has."]}}, "run_times": {"this_calculation": ["Our DFT code, B3LYP DFPT Γ-point phonons with their ground state (14 atoms, 12 k-points, spin-polarised): 1.9 h on 32 vCPUs (Intel Xeon).", "Our DFT code, B3LYP single point (14 atoms, 24 k-points, spin-polarised): 3.6 min on 16 vCPUs (Intel Xeon).", "Our DFT code, B3LYP DFPT permittivity and Born charges with their ground state (14 atoms, 24 k-points, spin-polarised): 47 min on 32 vCPUs (AMD EPYC).", "Together these used 86 vCPU-hours."]}}